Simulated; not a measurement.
{"formula": "Nb2GaC", "space_group": "P6_3/mmc", "property": "Raman spectrum", "method": {"name": "harmonic modes at Γ, from force constants by perturbation theory in r²SCAN", "program": "The DFT code, with our own scripts for the modes and their symmetries", "known_error": "In our tests on 8 metals, half of 23 measured Raman lines were met within 2.1%, but three were 13 to 15% off."}, "notes": ["The lines' areas aren't calculated.", "The k-points can move a metal's low modes far: in our tests a denser mesh raised one by half in one metal, and made a large imaginary one real in another."], "caution": "Some of these results are doubtful; see the notes after them.", "values": {"lines_allowed_by_symmetry": 4, "strongest_line_cm-1": null, "strongest_line_percent_of_area": null, "strongest_line_efficiency_1e-9_per_cm_per_sr": null, "total_efficiency_1e-9_per_cm_per_sr": null, "lines": [{"frequency_cm-1": 97, "symmetry": "E2g", "kinetic_energy_and_motion": "Ga 97%"}, {"frequency_cm-1": 171, "symmetry": "E2g", "kinetic_energy_and_motion": "Nb 97%"}, {"frequency_cm-1": 176, "symmetry": "E1g", "kinetic_energy_and_motion": "Nb 100%"}, {"frequency_cm-1": 255, "symmetry": "A1g", "kinetic_energy_and_motion": "Nb 100%"}], "optical_modes_by_where_symmetry_allows_them": {"Raman": "A1g + E1g + 2E2g", "infrared": "2A2u + 2E1u", "neither Raman nor infrared": "2B1g + 2B2u + 2E2u"}}, "structure": {"cell": {"a": 3.139, "c": 13.551}, "sites": [["Nb", "4f", "1/3", "2/3", 0.59], ["Ga", "2c", "1/3", "2/3", 0.25], ["C", "2a", 0, 0, 0]], "relaxed_in": "r²SCAN", "starting_structure": "a calculated one from the Materials Project"}, "ground_state": {"method": "r²SCAN", "program": "dft", "energy_above_hull_meV_per_atom": 0, "magnetic_order": "none"}, "notes_on_the_results": {"notes": ["In r²SCAN the crystal has no gap, so any laser would be in resonance.", "A separate calculation of its harmonic spectrum, by frozen waves, found no imaginary mode at its own wavevectors."]}, "run_times": {"this_property": ["r²SCAN DFPT Γ-point phonons with their ground state (8 atoms, 1,024 k-points): 1.8 min on 16 vCPUs (AMD EPYC)."]}}